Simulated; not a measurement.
{"formula": "BaMg3Al", "space_group": "P2_1/m", "property": "relaxed structure and formation energy", "method": {"name": "r²SCAN", "program": "dft", "known_error": "On alloys and other crystals with few anions or none in our tests, it missed measured formation enthalpies by 0.05 eV per atom and volumes by 1.5% on average. Its competing phases and elements may have used any of our builds. Put on one zero, their energies agreed within 0.13 meV per atom in nine of ten, but about one magnetic run in fifty ended in another state."}, "notes": ["A learned potential took the relaxation's first steps, and DFT finished it. No distortion of lower symmetry was looked for, except any that an order of spins or orbitals brings, so the crystal may be unstable against one.", "The hull is built from a list of measured and predicted phases of these elements, in the same method. Most of those were relaxed by a learned potential and then loosely by DFT, which in a few left the potential's cell as it was.", "The states at the Fermi level are averaged over about 0.1 eV.", "A label such as Mg1 counts that element's sites, in the structure's order.", "The formation energy is relative to bcc Ba, hcp Mg and fcc Al.", "Our list of phases has no other structure of this formula, so none was compared."], "structure": {"cell": {"a": 7.955, "b": 4.759, "c": 8.029, "beta": 108.79}, "sites": [["Ba", "2e", 0.1957, 0.25, 0.1689], ["Mg", "2e", 0.0912, 0.25, 0.6322], ["Mg", "2e", 0.652, 0.25, 0.1111], ["Mg", "2e", 0.6637, 0.25, 0.4807], ["Al", "2e", 0.467, 0.25, 0.734]], "relaxed_in": "r²SCAN", "before_relaxation": {"source": "a calculated one from the Alexandria database", "space_group": "P2_1/m", "cell": {"a": 7.956, "b": 4.743, "c": 8.087, "beta": 108.23}, "sites": [["Ba", "2e", 0.1962, 0.25, 0.1723], ["Mg", "2e", 0.0914, 0.25, 0.6364], ["Mg", "2e", 0.6524, 0.25, 0.1077], ["Mg", "2e", 0.6634, 0.25, 0.4802], ["Al", "2e", 0.4674, 0.25, 0.7341]]}}, "values": {"formation_energy_eV_per_atom": -0.086, "energy_above_hull_meV_per_atom": 58, "cohesive_energy_eV_per_atom": 2.24, "band_gap_eV": 0.0, "states_at_fermi_level_per_eV_per_atom": 0.54, "unenhanced_sommerfeld_coefficient_mJ_per_K2_per_mol_of_atoms": 1.28, "density_g_per_cm3": 2.74, "volume_Å3_per_atom": 28.78, "magnetic_order": "none", "dimensions_of_bonding": 3, "is_polar": false, "nearest_neighbours_Å": {"Mg–Al": 2.83, "Ba–Al": 3.48}, "neighbours": {"Ba": "2 Al at 3.48 Å, 11 Mg at 3.58 to 4.20 Å and 2 Ba at 4.16 Å", "Mg1": "1 Al at 2.83 Å, 7 Mg at 3.21 to 3.38 Å and 4 Ba (2 at 3.97, 1 at 4.06 and 1 at 4.12 Å)", "Mg2": "3 Al (1 at 2.91 and 2 at 2.98 Å), 5 Mg (1 at 2.94, 2 at 3.37 and 2 at 3.45 Å) and 4 Ba (2 at 3.73, 1 at 3.80 and 1 at 4.20 Å)", "Mg3": "3 Al (2 at 2.93 and 1 at 2.94 Å), 6 Mg at 2.94 to 3.61 Å and 3 Ba (2 at 3.58 and 1 at 3.76 Å) [distorted cuboctahedron]", "Al": "7 Mg at 2.83 to 2.98 Å and 2 Ba at 3.48 Å"}, "lowest_mixture_of_other_formulas": [{"formula": "Ba2Mg17", "space_group": "R-3m", "share_of_atoms": 0.671, "formation_energy_eV_per_atom": -0.068, "structure_is_from": "the Materials Project"}, {"formula": "Ba7Al10", "space_group": "R-3m", "share_of_atoms": 0.237, "formation_energy_eV_per_atom": -0.299, "structure_is_from": "the Materials Project"}, {"formula": "Ba21Al40", "space_group": "P31m", "share_of_atoms": 0.092, "formation_energy_eV_per_atom": -0.298, "structure_is_from": "the Materials Project"}], "energy_above_that_mixture_meV_per_atom": 58}, "notes_on_the_results": {"notes": ["The relaxation ended with a net 0.27 μB in its cell of 10 atoms, which counts as only a trace, so the final run had no spin."]}, "run_times": {"relaxation_and_ground_state": ["The learned potential PET-MAD, first guess at the structure, which DFT may not use (10 atoms): 16 s on 4 vCPUs (AMD EPYC).", "r²SCAN single point, 2 runs (10 atoms): 11 s (120 k-points, light settings) and 22 s (32 k-points, spin-polarised) on 4 vCPUs (AMD EPYC).", "r²SCAN single point, 2 runs (10 atoms): 9 s (320 k-points) and 9 s (120 k-points, spin-polarised, light settings) on 16 vCPUs (AMD EPYC).", "r²SCAN relaxation, 2 runs (10 atoms, 128 k-points, spin-polarised, 4 steps): 24 to 26 s each on 16 vCPUs (AMD EPYC).", "r²SCAN single point with band energies (10 atoms, 150 k-points, bands at 236 k-points): 15 s on 16 vCPUs (AMD EPYC).", "Together these used 25 vCPU-minutes."]}}